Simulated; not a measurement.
{"material": "Fm-3m NdSe(100) on Fm-3m TiC(100)", "family": "joints between two conductors", "design": {"substrate": "TiC", "film": "NdSe", "fit": 1}, "method": "One abrupt interface between two stoichiometric slabs in vacuum, at 0 K, with the film strained to the substrate. Indices are on the axes of each space group's standard setting. Each crystal was relaxed beforehand in r²SCAN+rVV10 in VASP. The learned potential PET-MAD ranked its faces and endings, and with D3 chose the arrangement, and but for magnetic metals and some other magnets set the film's thinning and inner displacements and each slab's far face, which DFT holds as they are. r²SCAN+rVV10 in our DFT code (PAW, 480 eV, dipole correction) relaxed up to 6 Å on each side of the interface, and the same atoms of each slab alone, for up to three pairs of endings. The values are those of the pair with the highest work of separation less the cost of its two cuts, which is the potential's less what the bare slabs gain in DFT.", "check_against_measurements": {"summary": "The works were compared with published values for 30 pairs. The 6 pairs of solid elements, whose values rest on estimated surface energies, were 0.27 J/m² off (root mean square), but the 24 of a metal on a carbide, nitride or boride, mostly measured as liquid drops and then raised by 28% (the median by which the solid metals' calculated surface energies exceed their liquids' measured surface tensions), were 1.3 J/m² too high on average, and their differences hardly beat predicting none (1.15 against 1.26 J/m²). The work functions of 41 faces, nearly all of elements, were 0.31 eV off, and 0.11 eV too low on average. Works between other compounds, and the distance, are unchecked. About a fifth of the library was added after this comparison: most of its magnets, ordered alloys and semimetals, every crystal of over 24 atoms, and those with Pr, Nd or a noble gas.", "properties": {"work of separation": {"bar": "missed, with an error in a change of 1.18 J/m², against a bar of 0.45 and 1.44 for predicting no change", "least_change_taken_as_resolved": "1.45 J/m²"}, "contact potential": {"bar": "missed, with an error in a change of 0.41 eV, against a bar of 0.30 and 0.82 for predicting no change", "least_change_taken_as_resolved": "0.45 eV"}}}, "warnings": ["The 4f electrons of Nd are held in the core, as for a trivalent atom, by pslibrary's PAW files with an added f projector that was set by agreement with VASP.", "Nothing tests how far the two crystals would react in time, or whether this interface could be grown. Other faces, endings or oxygen contents can give very different values."], "substrate": {"formula": "TiC", "space_group": "Fm-3m", "lattice_lengths_A": [4.326, 4.326, 4.326], "face": "(100)", "cells_in_the_ending": 1, "outer_planes_before_relaxing": "TiC, TiC at 2.2 Å", "on_the_relaxed_bare_face": "each element's outermost atom lies at a depth of 0.0 Å for C and 0.1 Å for Ti", "bare_work_function_eV": 4.63}, "film": {"formula": "NdSe", "space_group": "Fm-3m", "lattice_lengths_A": [5.956, 5.956, 5.956], "face": "(100)", "cells_in_the_ending": 1, "outer_planes_before_relaxing": "NdSe, NdSe at 3.0 Å", "on_the_relaxed_bare_face": "each element's outermost atom lies at a depth of 0.0 Å for Se and 0.4 Å for Nd", "note": "The lattice lengths are the unstrained crystal's, and the bare levels the strained film's.", "bare_work_function_eV": 2.56}, "fit": "1 cell of NdSe(100) on 2 of TiC(100), with [01-1] along [001], in 18.7 Å² and 32 atoms; the film is strained by +2.7% and +2.7% in the plane and −0.5% along its normal", "values": {"work_of_separation_J_per_m2": 1.3, "shortest_distance_across_A": 2.75, "contact_potential_eV": -2.07}, "standard_errors": {}, "definitions": {"work_of_separation_J_per_m2": "The energy to part the interface into two relaxed slabs, with the film still strained.", "shortest_distance_across_A": "The shortest distance between an atom of the substrate and one of the film.", "contact_potential_eV": "The film's work function less the substrate's, on the bare faces that join."}, "search": ["the learned potential PET-MAD, with D3's dispersion, relaxed 32 placings, and has a work of separation of 1.66 J/m² for this one", "TiC ends, before relaxing and in one cell of its face, in TiC, TiC at 2.2 Å", "NdSe ends, before relaxing and in one cell of its face, in NdSe, NdSe at 3.0 Å", "the potential has no spin, and was given La in place of Nd"], "other_endings": [], "bonding": "shortest distance across 2.75 Å (Nd–Ti, the film's atom first); contacts within 1.17 times their covalent radii and 0.7 Å of both atoms' shortest: Nd–Ti 5.3 per nm² at 2.75 Å, Se–Ti 5.3 per nm² at 2.99 Å, Nd–C 16.0 per nm² at 3.20–3.24 Å", "structure": {"cell_A": [[3.059, 3.059, 0.0], [-3.059, 3.059, 0.0], [0.0, 0.0, 36.0]], "symbols": "Ti C Ti C Ti C Ti C Ti C Ti C Ti C Ti C Ti C Ti C Ti C Ti C Nd Se Nd Se Nd Se Nd Se", "substrate_atoms": 24, "positions_from_the_learned_potential_A": [[1.53, 1.53, 6.67], [3.06, 3.06, 6.57], [-0.0, 0.0, 8.76], [1.53, 1.53, 8.74], [1.53, 1.53, 10.9], [-0.0, 6.12, 10.89], [-0.0, 0.0, 13.06], [-1.53, 4.59, 13.07], [-1.53, 4.59, 15.18], [-0.0, 6.12, 15.26], [-0.0, 6.12, 17.41], [-1.53, 4.58, 17.51], [1.53, 4.59, 6.67], [-0.0, 3.06, 6.57], [-0.0, 3.06, 8.76], [1.53, 4.59, 8.74], [-1.53, 1.53, 10.9], [-0.0, 3.06, 10.89], [0.0, 3.06, 13.04], [1.53, 4.59, 13.07], [1.53, 4.59, 15.18], [0.0, 3.06, 15.19], [0.0, 3.06, 17.14], [1.53, 4.59, 17.51], [3.01, 3.1, 29.15], [-0.04, 3.1, 29.43], [-0.04, 3.1, 26.29], [3.02, 3.1, 26.26], [3.01, 3.1, 23.3], [-0.04, 3.1, 23.13], [-0.05, 3.11, 19.89], [3.02, 3.09, 20.35]], "relaxed_positions_A": [[1.53, 1.53, 6.67], [3.06, 3.06, 6.57], [-0.0, 0.0, 8.76], [1.53, 1.53, 8.74], [1.53, 1.53, 10.9], [-0.0, 6.12, 10.89], [-0.0, 0.0, 13.05], [-1.53, 4.59, 13.07], [-1.53, 4.59, 15.17], [-0.0, 6.12, 15.25], [-0.0, 6.12, 17.38], [-1.53, 4.59, 17.51], [1.53, 4.59, 6.67], [-0.0, 3.06, 6.57], [-0.0, 3.06, 8.76], [1.53, 4.59, 8.74], [-1.53, 1.53, 10.9], [-0.0, 3.06, 10.89], [-0.0, 3.06, 13.03], [1.53, 4.59, 13.07], [1.53, 4.59, 15.17], [-0.0, 3.06, 15.2], [-0.0, 3.06, 17.17], [1.53, 4.59, 17.51], [3.01, 3.1, 29.03], [-0.04, 3.1, 29.31], [-0.04, 3.1, 26.17], [3.02, 3.1, 26.13], [3.02, 3.09, 23.29], [-0.04, 3.09, 23.03], [-0.05, 3.1, 19.92], [3.02, 3.1, 20.37]], "largest_force_eV_per_A": 0.016}, "run_times": ["structure search with the learned potential PET-MAD and D3 (32 atoms): 96 s on 16 vCPUs (AMD EPYC).", "r²SCAN+rVV10 relaxation of a slab in our DFT code, 3 runs (8 to 32 atoms): 20 to 51 s each on 16 vCPUs (AMD EPYC).", "r²SCAN+rVV10 single point of a slab in our DFT code, 3 runs (8 to 32 atoms): 9 to 92 s each on 16 vCPUs (AMD EPYC, Intel Xeon)."]}